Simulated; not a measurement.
{"formula": "SrWON2", "space_group": "Pmc2_1", "property": "spin–orbit splittings at the band edges", "method": {"name": "r²SCAN with spin–orbit coupling", "program": "dft", "known_error": "In our tests on 11 semiconductors with no atom heavier than tellurium, r²SCAN's split-off energies were typically 5% under the measured ones (in Carrier and Wei, arXiv:cond-mat/0403409), while its gaps are usually too narrow, and its spin splittings have had only one test against measurement (Sakano et al., arXiv:1205.3005)."}, "notes": ["The bands, and so the gap, were made self-consistent with spin–orbit coupling, with no atom moved.", "Coordinates of k are in the reciprocal axes of the conventional cell."], "caution": "Some of these results are doubtful; see the notes after them.", "values": {"r²SCAN_gap_without_the_coupling_eV": 0.65, "r²SCAN_gap_with_the_coupling_eV": 0.62, "valence_top_at": "near k = (0.5, 0.02, 0)", "conduction_bottom_at": "near k = (0, 0.04, 0)", "valence_spin_splitting_meV": 4, "valence_spin_splitting_coefficient_α_eV_Å": 0.1, "conduction_spin_splitting_meV": 15, "conduction_spin_splitting_coefficient_α_eV_Å": 0.16}, "structure": {"cell": {"a": 3.885, "b": 5.75, "c": 5.807}, "sites": [["Sr", "2b", 0.5, 0.2706, 0], ["W", "2a", 0, 0.2269, 0.5101], ["O", "2a", 0, 0.4936, 0.1875], ["N", "2a", 0, 0.0124, 0.7348], ["N", "2b", 0.5, 0.2545, 0.4553]], "relaxed_in": "r²SCAN", "starting_structure": "a calculated one from the Open Quantum Materials Database"}, "ground_state": {"method": "r²SCAN", "program": "dft", "energy_above_hull_meV_per_atom": 30, "magnetic_order": "none"}, "notes_on_the_results": {"notes": ["r²SCAN's gap with the coupling, 0.62 eV, is well under HSE06's with spin–orbit coupling, 1.16, which can make the spin splittings many times too large.", "Without the coupling, neither edge is a threefold level that lies clear of the other bands, so no split-off energy is given.", "Spins at the valence edge: the band's two branches lie 4.2 meV apart. The edge lies 0.023 Å⁻¹ from the zone-boundary point k = (0.5, 0, 0), where time reversal makes them meet, and 1.1 meV higher than the band there. Near that point they part by 2αk, with a linear coefficient α of 0.10 eV Å along [0 1 0] and next to nothing across it. The spins keep mostly to one axis, along [1 0 0]. Their component along it makes up 96% of their squared length, with each direction of k weighted by its splitting squared. Rashba's pattern makes up 31% of the spins' squared length, with the same weights.", "Spins at the conduction edge: the band's two branches lie 15 meV apart. The edge lies 0.046 Å⁻¹ from Γ, where time reversal makes them meet, and 3.7 meV lower than the band there. Near Γ they part by 2αk, with a linear coefficient α of 0.16 eV Å along [0 1 0], 0.14 along [1 0 0], and next to nothing at right angles to both. The spins turn the opposite way to k as k goes round the point, in Dresselhaus's pattern. Their component along any one axis makes up at most 59% of their squared length, with each direction of k weighted by its splitting squared. Rashba's pattern makes up 1% of the spins' squared length, with the same weights.", "The remaining notes are on the crystal's structure and ground state.", "The crystal's relaxation began in space group Pmc2_1 with 20 atoms in the primitive cell, and ended within 0.03 Å of a smaller cell in that group.", "The crystal lies 30 meV per atom above another structure of this formula, one from OQMD in space group P1.", "At its size, the gap in r²SCAN is typically 20 to 40% too narrow, by our tests, and can be under half the real one."]}, "run_times": {"this_property": ["r²SCAN+SOC single point with band energies (10 atoms, 120 k-points, with a search for the band edges over many further k-points): 14 s on 16 vCPUs (AMD EPYC)."]}}